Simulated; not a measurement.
{"formula": "CeCo3B2", "space_group": "P6/mmm", "property": "sound speeds, the Debye temperature, and rough estimates of the thermal conductivity", "method": {"name": "Christoffel's equation for sound, starting from the crystal as relaxed in optB88-vdW", "program": "VASP 6.6.1", "run_in": "optB88-vdW", "by_quantity": ["Debye temperature, longitudinal speed of sound, transverse speed of sound: optB88-vdW, from the elastic constants"], "in_general": "The elastic constants, from strained cells in the ground state's own method, give the speeds and the Debye temperature. Cahill's model gives the conductivity of a glass, and Slack's formula a rough one for the crystal, with no scattering calculated and the anharmonicity guessed from Poisson's ratio. In our test on 51 measured crystals, with r²SCAN's elastic constants, Slack's was typically off by a factor of 2.6, either way. The ground state's own program gives the stresses. Our own scripts fit the elastic constants to them, and apply the published formulas."}, "values": {"longitudinal_sound_speed_of_a_polycrystal_in_km/s": 6.49, "shear_sound_speed_of_a_polycrystal_in_km/s": 3.6, "Debye_mean_of_the_sound_speeds_in_km/s": 4.0, "highest_sound_speed_in_any_direction_in_km/s": 6.69, "lowest_sound_speed_in_any_direction_in_km/s": 3.25, "acoustic_impedance_of_a_polycrystal_in_MRayl": 54.8, "Debye_temperature_from_the_elastic_constants_in_K": 534, "least_lattice_thermal_conductivity_at_300_K_by_Cahill's_model_in_W/(m_K)": 1.26, "lattice_thermal_conductivity_at_300_K_by_Slack's_formula_in_W/(m_K)": null}, "structure": {"cell": {"a": 5.045, "c": 3.019}, "sites": [["Ce", "1a", 0, 0, 0], ["Co", "3g", 0.5, 0, 0.5], ["B", "2c", "1/3", "2/3", 0]], "relaxed_in": "optB88-vdW", "starting_structure": "a measured one from the Crystallography Open Database"}, "notes_on_the_results": {"notes": ["Sound, from the elastic constants by VASP's optB88-vdW: in a polycrystal 6.49 km/s lengthwise and 3.60 in shear, from a bulk modulus of 210 GPa, a shear modulus of 109 GPa and a density of 8.45 g/cm³. Its acoustic impedance is 54.8 MRayl.", "The three waves' speeds in km/s are 6.69, 4.06 and 3.52 along a; 5.97, 3.52 and 3.52 along c. Over all directions they range from 3.25 to 6.69.", "Debye temperature: 534 K, from a mean speed of 4.00 km/s, which is over the single crystal's directions and weights the slowest waves most.", "Cahill's model gives 1.26 W/(m K) at 300 K for the conductivity that its lattice would have as a glass, which is roughly the least that it could have.", "In optB88-vdW it is a metal, whose electrons carry and scatter heat, so Slack's estimate is left out."]}, "run_times": {"this_calculation": ["The learned potential PET-OMat, finite-difference Hessian to precondition DFT's relaxation, 4 runs (6 atoms): 1 to 10 s each on 4 vCPUs (Intel Xeon), summing to 22 s.", "VASP, optB88-vdW relaxation in a fixed cell for the elastic constants, 4 runs (6 atoms, 4,312 k-points): from 5.4 min (1 step) to 60 min (2 steps) on 16 vCPUs, summing to 1.8 h.", "Together these used 28 vCPU-hours."]}}